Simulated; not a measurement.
{"formula": "Na4BaBi2", "space_group": "R-3m", "property": "Bader charges", "method": {"name": "r²SCAN+rVV10, with Bader's analysis of the density", "program": "our DFT code", "known_error": "In our tests on over 100 crystals, our DFT code's and VASP's mean charges of an element differed by 0.01 e in the median, and by about 0.3 e at most, in perchlorates, where our DFT code's match a calculation with all the electrons."}, "notes": ["A Bader charge is not an oxidation state: in a salt it's usually smaller, and in an alloy it also counts how the atoms share the space.", "Our own script averages the atoms' charges, and gives any maximum of the density on a bond between two like atoms of a non-metal or metalloid to those atoms.", "The values leave out spin–orbit coupling.", "The remaining notes are on the crystal's structure and ground state.", "The ground state's two gaps alone don't show whether spin–orbit coupling has inverted the bands.", "Without spin–orbit coupling, the gap in r²SCAN+rVV10 of a compound of Pb, Bi or Po can be far wider than the real one, as it is in PbTe and Bi₂Te₃.", "With spin–orbit coupling a gap in r²SCAN+rVV10 is usually too narrow, unless the bands are inverted, so it needn't be nearer the real one than the gap without."], "structure": {"cell": {"a": 5.356, "c": 27.536}, "sites": [["Na", "6c", 0, 0, 0.1379], ["Na", "6c", 0, 0, 0.4188], ["Ba", "3a", 0, 0, 0], ["Bi", "6c", 0, 0, 0.2551]], "relaxed_in": "r²SCAN+rVV10", "starting_structure": "a calculated one from the Alexandria database"}, "values": {"mean_charges_e": {"Na": 0.76, "Ba": 1.26, "Bi": -2.15}, "mean_basin_volumes_Å3": {"Na": 12.1, "Ba": 32.8, "Bi": 73.4}}, "ground_state": {"method": "r²SCAN+rVV10", "program": "our DFT code", "energy_above_hull_meV_per_atom": 13, "magnetic_order": "none"}, "run_times": {"this_property": ["Our DFT code, r²SCAN+rVV10 single point with Bader charges (7 atoms, 196 k-points): 15 s on 4 vCPUs (Intel Xeon)."]}}